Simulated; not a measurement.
{"formula": "LuNi", "space_group": "Pnma", "property": "relaxed structure and ground state", "method": {"name": "PBEsol", "program": "dft", "in_general": "The crystal is relaxed with density functional theory in a plane-wave PAW code, using PBEsol, a GGA functional, with spin. DFT starts from a learned potential's guess (PET-MAD or PET-OMat) where that lies near the starting structure, and from the starting structure too where the guess goes far. A few collinear magnetic orders are tried wherever a moment survives, and the relaxation keeps the starting symmetry unless such an order lowers it. All this is at 0 K, for perfectly ordered crystals, without zero-point energy, spin–orbit coupling, a Hubbard U or long-range dispersion forces."}, "values": {"volume_Å3_per_atom": 17.95, "density_g_per_cm3": 10.81, "formation_energy_eV_per_atom": -0.478, "band_gap_eV": 0.0, "magnetic_order": "none"}, "structure": {"cell": {"a": 6.821, "b": 4.006, "c": 5.255}, "sites": [["Lu", "4c", 0.1793, 0.25, 0.1318], ["Ni", "4c", 0.0368, 0.25, 0.6274]], "relaxed_in": "PBEsol", "starting_structure": "a calculated one from the Materials Project", "before_relaxation": {"space_group": "Pnma", "cell": {"a": 6.887, "b": 4.015, "c": 5.297}, "sites": [["Lu", "4c", 0.1798, 0.25, 0.1321], ["Ni", "4c", 0.0355, 0.25, 0.626]]}}, "notes_on_the_results": {"notes": ["Relaxed LuNi: space group Pnma, 8 atoms in the primitive cell, 17.95 Å³ per atom, 10.81 g/cm³", "Neighbours: Lu has 7 Ni (1 at 2.78, 5 at 2.79 and 1 at 2.82 Å) and 8 Lu (4 at 3.44, 2 at 3.45 and 2 at 3.63 Å). Ni has 2 Ni at 2.46 Å (109° apart) and 7 Lu (1 at 2.78, 5 at 2.79 and 1 at 2.82 Å).", "Formation energy: −0.478 eV per atom, from hcp Lu (space group P6_3/mmc) and ferromagnetic fcc Ni (space group Fm-3m).", "Magnetism: no moments. No lower state came from starting with parallel or opposed spins.", "Band gap (PBEsol): none, so it is a metal. The density of states at the Fermi level, averaged over about 0.1 eV, is 0.64 per eV per atom."]}, "run_times": {"this_calculation": ["PBEsol single point, 10 runs (8 atoms): from 7 s (72 k-points, spin-polarised) to 59 s (224 k-points, spin-polarised, light settings) on 4 vCPUs, summing to 3.7 min.", "PBEsol single point, 2 runs (16 atoms, 128 k-points, spin-polarised, light settings): 11 to 35 s each on 16 vCPUs.", "PBEsol relaxation (8 atoms, 280 k-points, 5 steps): 13 s on 4 vCPUs (AMD EPYC).", "PBEsol single point with band energies (8 atoms, 320 k-points, bands at 270 k-points): 23 s on 4 vCPUs (AMD EPYC).", "Together these used 30 vCPU-minutes."]}}